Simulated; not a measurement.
{"formula": "SrFeZnP", "space_group": "P4/nmm", "property": "magnetocrystalline anisotropy and orbital moments", "method": {"name": "r²SCAN with spin–orbit coupling, in the projected form, by second variation, summed by tetrahedra", "program": "dft", "known_error": "On 20 ferromagnetic metals in our tests, given their measured structures and orders, it had the measured easy direction for 16 and the anisotropy constant within a factor of two for 10, but another order can reverse its sign. r²SCAN has no unique form for spins that can tilt. On 60 random magnets with small cells, in the DFT code but with smearing, older PAW data and coarser k-meshes, the spin–orbit part in its multicollinear form, which we trust less, differed from the projected form's by a median of 21%, and had the other sign for 6. In the projected form, second variation came within 10% of self-consistent runs for 56 of the 58 of those that had both."}, "notes": ["In the calculated order, spins are opposed in half of the Fe–Fe pairs at 2.67 Å and in all at 3.77 Å. The real crystal's pattern can be another.", "The anisotropy is for 0 K, and includes the dipolar energy. We haven't tested the orbital moments against measurements.", "The remaining notes are on the crystal's structure and ground state.", "r²SCAN puts the magnetic metals Cr, Fe and Co too low in energy beside many of their compounds, so one that has been made can seem unstable, most of all where that element is among its competing phases.", "In square sheets of Fe in tetrahedra, r²SCAN gives moments that are too large, and often a gap. Real crystals with such sheets are mostly metals, with smaller moments or, as in FeSe and LiFeAs, no magnetic order.", "r²SCAN+rVV10 can give a metal moments that are too large, or that the real one lacks, and can choose the wrong order."], "caution": "The crystal's structure or ground state is in some doubt; see the notes after the results.", "structure": {"origin_choice": 2, "cell": {"a": 3.774, "c": 11.477}, "sites": [["Sr", "2c", 0.25, 0.25, 0.2487], ["Fe", "2a", 0.75, 0.25, 0], ["Zn", "2b", 0.75, 0.25, 0.5], ["P", "2c", 0.25, 0.25, 0.8867]], "relaxed_in": "r²SCAN+rVV10", "starting_structure": "a calculated one from the Alexandria database"}, "values": {"anisotropy_constant_MJ_per_m3": 0.27, "anisotropy_energy_meV_per_magnetic_atom": 0.14, "easy_axis": "[1 −1 0]", "hard_axis": "[110]", "direction_is_clear_of_the_k_point_error": true, "orbital_moments_μB": {"spins along [1 −1 0]": {"Fe": 0.057}, "spins along c": {"Fe": 0.05}}}, "ground_state": {"method": "r²SCAN+rVV10", "program": "dft", "energy_above_hull_meV_per_atom": 186, "magnetic_order": "antiferromagnetic"}, "notes_on_the_results": {"notes": ["Spin–orbit coupling is added to the collinear state by second variation. In r²SCAN the spin moments within atomic spheres are Fe ±2.37 μB.", "The easiest direction is [1 −1 0]. Spins along c cost 0.136 meV per magnetic atom more, and along [110], the hardest, 0.166. The barrier between the first two is K = 0.266 MJ/m³, to within about 0.002 from the k-points and how they are summed. The order has less symmetry than the crystal, and these directions are for one of its domains.", "In meV per magnetic atom, the energy along c less that along [1 −1 0] is made of +0.105 from spin–orbit coupling in second variation with smearing, −0.003 from removing the smearing and +0.034 from the dipolar fields between the atoms (without a sample's shape). Half the change in each element's spin–orbit energy is Sr +0.002, Fe +0.091, Zn +0.000, P +0.012. That splits what two elements cause together equally between them, and would add up to the first part if second order were exact.", "Orbital moments are means over a site's atoms, projected on orthogonalised (Löwdin) atomic orbitals, in second variation, and positive where parallel to the atom's spin.", "The dipolar part is summed over the spin density of the run without spin–orbit coupling. It leaves out each atom's field on itself, taking an atom to be all the points that lie nearest to it. With touching spheres as the atoms, it would be +0.033 meV per magnetic atom, in place of +0.034.", "In its projected form, r²SCAN sees the spin density only along the direction that is being tested, so a tilt of the spins away from that direction has no exchange field.", "The finest k-mesh has 1,024 points. The directions' energies are summed on it by tetrahedra, which have no smearing but converge more slowly with the k-mesh. The density, the spin and orbital moments and the elements' shares have a Gaussian smearing of 0.1 eV. The PAW data and the cutoff, of 561 eV, are the defaults of the DFT code.", "The remaining notes are on the crystal's structure and ground state.", "In its magnetic order, a distortion strains the crystal by up to 1.2%, which is averaged out in the structure that is given."]}, "run_times": {"this_property": ["r²SCAN single point (16 atoms, 128 k-points, spin-polarised): 56 s on 8 vCPUs (Intel Xeon).", "NumPy and SciPy, dipolar sum over the spin density: 10 s on 8 vCPUs (Intel Xeon).", "r²SCAN single point with force-theorem magnetic anisotropy, continued from the converged state, 2 runs (16 atoms, 128 k-points, spin-polarised): 2.0 min and 11 min (1,024-point k-mesh for the non-self-consistent bands) on 8 vCPUs (Intel Xeon).", "Together these used 1.8 vCPU-hours."]}}